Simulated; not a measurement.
{"formula": "Nd3Ga3Ge2O10S3", "space_group": "P-62c", "property": "relaxed structure and ground state", "method": {"name": "r²SCAN", "program": "our DFT code", "in_general": "The crystal is relaxed with density functional theory in our DFT code, a plane-wave PAW code, using r²SCAN, a meta-GGA functional, with spin. DFT starts from a learned potential's guess (PET-MAD or PET-OMat) where that lies near the starting structure, and from the starting structure too where the guess goes far. A few collinear magnetic orders are tried wherever a moment survives, and the relaxation keeps the starting symmetry unless such an order lowers it. All this is at 0 K, for perfectly ordered crystals, without zero-point energy, spin–orbit coupling, a Hubbard U or long-range dispersion forces.", "caveats": ["Holding 4f in the core leaves false steps in formation energy. Beyond La's own error against measurement, our sesquioxides in plain r²SCAN are bound too weakly by 0.4 eV for each Pr, 0.25 for Nd and 0.1 for Sm, and too strongly by up to 0.1 for Tb to Er and 0.2 for Tm.", "The steps are smaller in alloys. The energy above competing phases mostly cancels these steps. A frozen 4f shell overstates the lanthanides' contraction. In our r²SCAN tests against measured cells, insulators' volumes were typically 2% too large with Pr or Nd and 1 to 2% too small with Dy to Tm, against 0.5% too large with Y, La or Lu.", "The starting structure is from Yan et al., Dalton Transactions, 2025, doi:10.1039/d5dt01100k, with one misprinted coordinate corrected.", "Our PAW files hold the 4f electrons of Nd in the core, as those of a trivalent ion, so its 4f moments and levels are left out unless a method treats that shell by name."]}, "notes": ["Nd is calculated as trivalent, with its 4f electrons held in the core, so their moment and levels are left out. Its PAW file is pslibrary's, regenerated by Quantum ESPRESSO 7.5's atomic code with an added f projector that was set by agreement with VASP.", "Holding 4f in the core leaves false steps in formation energy. Beyond La's own error against measurement, our sesquioxides in plain r²SCAN are bound too weakly by 0.4 eV for each Pr, 0.25 for Nd and 0.1 for Sm, and too strongly by up to 0.1 for Tb to Er and 0.2 for Tm. Gd's and Lu's, with 4f in the valence, are 0.15 and 0.2 too weak on that scale. The steps are smaller in alloys. The energy above competing phases mostly cancels these steps. A frozen 4f shell overstates the lanthanides' contraction. In our r²SCAN tests against measured cells, insulators' volumes were typically 2% too large with Pr or Nd and 1 to 2% too small with Dy to Tm, against 0.5% too large with Y, La or Lu."], "values": {"volume_Å3_per_atom": 15.35, "density_g_per_cm3": 5.37, "formation_energy_eV_per_atom": -2.355, "band_gap_eV": 3.77, "magnetic_order_without_4f_moments": "none"}, "structure": {"cell": {"a": 10.06, "c": 7.357}, "sites": [["Nd", "6h", 0.0305, 0.3857, 0.25], ["Ga", "6g", 0.8096, 0, 0], ["Ge", "4f", "1/3", "2/3", 0.0065], ["O", "2c", "1/3", "2/3", 0.25], ["O", "6g", 0.1778, 0, 0], ["O", "12i", 0.159, 0.5034, 0.5371], ["S", "6h", 0.0203, 0.6917, 0.25]], "relaxed_in": "r²SCAN", "starting_structure": "a measured one, from a paper's table", "before_relaxation": {"space_group": "P-62c", "cell": {"a": 10.068, "c": 7.38}, "sites": [["Nd", "6h", 0.0252, 0.3821, 0.25], ["Ga", "6g", 0.8088, 0, 0], ["Ge", "4f", "1/3", "2/3", 0.0101], ["O", "2c", "1/3", "2/3", 0.25], ["O", "6g", 0.1778, 0, 0], ["O", "12i", 0.1594, 0.5029, 0.5357], ["S", "6h", 0.0183, 0.6896, 0.25]]}}, "notes_on_the_results": {"notes": ["Relaxed Nd₃Ga₃Ge₂O₁₀S₃: space group P-62c, 42 atoms in the primitive cell, 15.35 Å³ per atom, 5.37 g/cm³", "Neighbours: Nd has 7 O at 2.34 to 2.94 Å and 2 S at 3.12 and 3.13 Å [1 more S at 3.87 Å]. Ga has 2 O at 1.86 Å (113° apart) and 2 S at 2.25 Å [GaO₂S₂ tetrahedron, angles 104 to 113°]. Ge has 4 O (3 at 1.73 and 1 at 1.79 Å) [GeO₄, with angles of 101 and 117°]. O1 has 2 Ge at 1.79 Å (180° apart) and 3 Nd at 2.94 Å. O2 has 2 Ga at 1.86 Å (127° apart) and 2 Nd at 2.68 Å. O3 has 1 Ge at 1.73 Å and 2 Nd at 2.34 and 2.45 Å. S has 2 Ga at 2.25 Å (109° apart) and 2 Nd at 3.12 and 3.13 Å. The shortest Ga–Ga distance is 3.32 Å, Nd–Ge 3.45 Å, Ge–Ge 3.58 Å, Nd–Ga 3.60 Å and Nd–Nd 3.72 Å.", "Formation energy: −2.355 eV per atom, from double hcp Nd (space group P6_3/mmc), α-Ga (space group Cmce), Ge (space group Fd-3m), O₂ molecules and orthorhombic S₈ (space group Fddd).", "Magnetism: no moments survive from a start with parallel spins. Nd's 4f moment is left out, since its 4f electrons are held in the core.", "Band gap (r²SCAN): 3.77 eV. Whether it is direct is left open, since the calculated cell is nearly 2 copies of a smaller one, whose bands it folds together."]}, "run_times": {"this_calculation": ["The learned potential PET-OMat, first guess at the structure, which DFT may not use (42 atoms): 10 s on 4 vCPUs (Intel Xeon).", "Our DFT code, r²SCAN single point, 2 runs (42 atoms): 15 s (80 k-points) and 22 s (36 k-points, spin-polarised) on 16 vCPUs (AMD EPYC).", "Our DFT code, r²SCAN relaxation (42 atoms, 36 k-points, 5 steps): 21 s on 16 vCPUs (AMD EPYC).", "Our DFT code, r²SCAN single point with band energies, 2 runs (42 atoms, 3×3×3 k-mesh): 20 s (bands at 12 k-points) and 29 s (bands at 24 k-points) on 16 vCPUs.", "Together these used 29 vCPU-minutes."]}}